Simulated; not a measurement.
{"formula": "Sr2YTaO6", "space_group": "P2_1/c", "property": "relaxed structure and ground state", "method": {"name": "HSEsol", "program": "dft", "in_general": "The crystal is relaxed with density functional theory in a plane-wave PAW code, using HSEsol, a hybrid of PBEsol with a quarter of exact exchange at short range, with spin. DFT starts from a learned potential's guess (PET-MAD or PET-OMat) where that lies near the starting structure, and from the starting structure too where the guess goes far. A few collinear magnetic orders are tried wherever a moment survives, and the relaxation keeps the starting symmetry unless such an order lowers it. All this is at 0 K, for perfectly ordered crystals, without zero-point energy, spin–orbit coupling, a Hubbard U or long-range dispersion forces. Here r²SCAN relaxes each crystal first and searches its magnetic orders. HSEsol then relaxes it again on a coarser k-mesh, and its energy is corrected to the usual mesh by the change that r²SCAN shows between the two. In HSE06, where we tested it, that leaves an error of about 2 meV per atom in an insulator, and up to 20 in a metal. Where both functionals give a crystal no moments and a gap of over 0.15 eV, and r²SCAN shows that the coarser mesh displaces its structure, that is corrected in the same way.", "caveats": ["HSEsol keeps HSE06's screening length, which HSE06's authors chose partly by its agreement with 13 solids' measured band gaps, and this crystal may have been among them."]}, "structure": {"cell": {"a": 5.75, "b": 5.835, "c": 9.973, "beta": 125.01}, "sites": [["Sr", "4e", 0.2584, 0.0377, 0.7495], ["Y", "2a", 0, 0, 0], ["Ta", "2d", 0.5, 0, 0.5], ["O", "4e", 0.183, 0.0253, 0.2654], ["O", "4e", 0.2675, 0.6969, 0.0417], ["O", "4e", 0.3518, 0.2254, 0.046]], "relaxed_in": "HSEsol", "starting_structure": "a measured one from the Crystallography Open Database", "before_relaxation": {"space_group": "P2_1/c", "cell": {"a": 5.812, "b": 5.859, "c": 10.075, "beta": 125.08}, "sites": [["Sr", "4e", 0.2557, 0.0295, 0.7497], ["Y", "2a", 0, 0, 0], ["Ta", "2d", 0.5, 0, 0.5], ["O", "4e", 0.1883, 0.0196, 0.2635], ["O", "4e", 0.2658, 0.6984, 0.0384], ["O", "4e", 0.3441, 0.2259, 0.041]]}}, "values": {"volume_Å3_per_atom": 13.7, "density_g_per_cm3": 6.56, "formation_energy_eV_per_atom": -3.377, "band_gap_eV": 5.49, "least_direct_gap_eV": 5.54, "magnetic_order": "none"}, "measured": ["Measured at 293 K: a = 5.812 Å, b = 5.859 Å, c = 10.075 Å and β = 125.08° (Howard et al., Acta Crystallographica B, 2005; COD 2100266). The relaxed volume is 2.4% smaller. In the measured cell, the relaxed fractional coordinates put every atom within 0.06 Å of its measured place."], "notes_on_the_results": {"notes": ["Relaxed Sr₂YTaO₆: space group P2_1/c, 20 atoms in the primitive cell, 13.70 Å³ per atom, 6.56 g/cm³", "Neighbours: Sr has 8 O at 2.48 to 2.90 Å [2 more O at 3.32 to 3.33 Å]. Y has 6 O (4 at 2.22 and 2 at 2.23 Å) [YO₆ octahedron]. Ta has 6 O (4 at 1.98 and 2 at 1.99 Å) [TaO₆ octahedron]. O1 has 1 Ta at 1.98 Å, 1 Y at 2.22 Å and 2 Sr at 2.48 and 2.61 Å. O2 has 1 Ta at 1.98 Å, 1 Y at 2.22 Å and 3 Sr (1 at 2.51, 1 at 2.77 and 1 at 2.89 Å). O3 has 1 Ta at 1.99 Å, 1 Y at 2.23 Å and 3 Sr (1 at 2.51, 1 at 2.75 and 1 at 2.90 Å). The shortest Sr–Y distance is 3.38 Å and Sr–Ta 3.39 Å.", "Formation energy: −3.377 eV per atom, from fcc Sr (space group Fm-3m, ferromagnetic in the lowest state that our search found in HSEsol, unlike the real metal), hcp Y (space group P6_3/mmc, ferromagnetic in the lowest state that our search found in HSEsol, unlike the real metal), bcc Ta (space group Im-3m) and O₂ molecules.", "Magnetism: no moments.", "r²SCAN had relaxed the crystal to 14.09 Å³ per atom.", "Band gap (HSEsol): 5.49 eV, indirect, from a point near k = (0.17, 0, −0.34) to Γ. At their nearest, the two edges' k-points lie 0.23 Å⁻¹ apart. The least direct gap is 5.54 eV, at Γ. On this structure r²SCAN's gap is 4.51 eV, and its least direct gap is 4.55 eV. Here k is in the reciprocal axes of the conventional cell."]}, "run_times": {"this_calculation": ["r²SCAN single point, 2 runs (20 atoms): 9 s (12 k-points) and 23 s (36 k-points, spin-polarised) on 4 vCPUs (Intel Xeon).", "r²SCAN single point, 2 runs (20 atoms, 150 k-points): 7 s each on 16 vCPUs (AMD EPYC).", "r²SCAN relaxation (20 atoms, 36 k-points, 4 steps): 6 s on 16 vCPUs (AMD EPYC).", "HSEsol relaxation (20 atoms, 12 k-points, 6 steps): 2.6 min on 16 vCPUs (Intel Xeon).", "r²SCAN single point with band energies, 2 runs (20 atoms, 36 k-points): 15 s (bands at 46 k-points) and 18 s (bands at 96 k-points) on 16 vCPUs (AMD EPYC).", "r²SCAN single point with band energies (20 atoms, 36 k-points, bands at 10 k-points): 14 s on 4 vCPUs (Intel Xeon).", "HSEsol single point with band energies (20 atoms, 24 k-points, bands at 3 k-points): 86 s on 16 vCPUs (Intel Xeon).", "Together these used 82 vCPU-minutes."]}}